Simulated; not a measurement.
{"material": "amorphous Zr₇₄Ta₂₁La₅ oxide", "family": "amorphous high-κ oxides", "design": {"base": "Zr", "second": "Ta", "second_percent": 21, "third": "La", "third_percent": 5, "fourth": null, "fourth_percent": 0, "nitrogen": 0}, "nominal_atomic_percent": {"La": 1.62, "O": 67.53, "Ta": 6.82, "Zr": 24.03}, "method": "One cell of this glass, which learned potentials quenched from the melt and DFT then relaxed. One cell's values scatter about the glass's. Springs kept the hot anions from pairing. So fast a quench leaves more disorder than a real glass has, and the composition may really crystallise or unmix. VASP then calculated the cells in r²SCAN+rVV10 at one k-point, without spin. A cell counts as relaxed if no force is over 0.15 eV/Å. A learned potential proposes how the ions follow a strain or a field, and directions in which it slides are pinned. That can leave one cell's modulus a fifth too high. The moduli are Voigt's averages, an upper bound. Neighbours are counted within 1.32 times the cation's usual distance to its three nearest anions, and their means are over the cations. The mean bond length averages each kind of bond's median. The formation energy is from the elements' crystals and molecules, whose runs had their own cutoff and k-meshes, with no correction. The electrons' responses are plain r²SCAN's. The spectrum is of independent electrons on a finer mesh, with the empty bands raised by HSE06's shift. Tauc's line is fitted where α is 30,000 to 200,000 per cm, and no gap is given where it ends well below the cells' lowest transitions. The index is at 633 nm, from ε∞ in a finite field, with that spectrum's dispersion.", "check_against_measurements": {"summary": "Against measurements on dense films and bulk glasses of oxides and oxynitrides, this method's mean error, and its root-mean-square error in a change, were: density 1% low and 5% (45 cases); Young's modulus 18% low and 21% (29 cases); index 1% high and 3% (34 cases); dielectric constant κ 3% low and 37% (76 cases); Tauc gap 13% low and 23% (31 cases, and 1 with no value). Over amorphous materials of all sorts, they were 1% high and 2% for 50 bond lengths, and 1% high and 13% for 53 coordination numbers. No formation energy or thermal conductivity was compared.", "properties": {"density": {"bar": "met", "least_change_taken_as_resolved": "12%"}, "Young's modulus": {"bar": "missed, with an error in a change of 21% (23% among films), against a bar of 11% and 64% for predicting no change", "least_change_taken_as_resolved": "26%"}, "refractive index": {"bar": "missed, with an error in a change of 4.1% among films, against a bar of 3.5% and 19% for predicting no change", "least_change_taken_as_resolved": "7%"}, "dielectric constant κ": {"bar": "missed, with an error in a change of 37% (45% among films), against a bar of 15% and 90% for predicting no change", "least_change_taken_as_resolved": "57%"}, "Tauc gap": {"bar": "missed, with an error in a change of 23%, against a bar of 9% and 39% for predicting no change", "least_change_taken_as_resolved": "26%"}, "mean bond length": {"bar": "missed, with an error in a change of 2.7% among films, against a bar of 2% and 22% for predicting no change", "least_change_taken_as_resolved": "4%"}, "mean coordination number": {"bar": "missed, with an error in a change of 13% (15% among films), against a bar of 10% and 69% for predicting no change", "least_change_taken_as_resolved": "17%"}}}, "known_limit": "In the comparison with measurements, five of nine films with much La or Zr had a calculated κ of 1.6 to 1.8 times the measured one, though two of LaLuO₃ had a third too little. So a rise in κ that comes from adding either may not be real.", "atoms_in_the_cell": {"La": 1, "O": 67, "Ta": 7, "Zr": 24}, "density_g_per_cm3": 6.434, "youngs_modulus_gpa": 146.506, "mean_coordination": 6.875, "mean_bond_length_angstrom": 2.138, "formation_energy_ev_per_atom": -3.526, "bulk_modulus_gpa": 145.791, "shear_modulus_gpa": 54.974, "failures": [], "structure_from_the_learned_potential": {"cubic_cell_side_angstrom": 10.672, "positions_angstrom": {"La": [[7.586, 3.386, 4.587]], "O": [[2.408, 4.685, 6.716], [9.082, 0.412, 0.076], [5.734, 3.251, 10.476], [3.944, 1.666, 2.187], [10.052, 3.919, 3.835], [9.745, 1.141, 8.514], [0.558, 9.748, 9.511], [1.617, 8.502, 1.424], [0.78, 9.524, 4.431], [8.324, 3.797, 8.857], [8.718, 1.827, 2.499], [3.843, 9.742, 1.837], [2.494, 8.123, 9.519], [0.554, 6.402, 9.172], [4.394, 9.781, 7.411], [3.934, 10.526, 9.825], [9.189, 1.497, 5.446], [0.941, 0.657, 1.216], [5.306, 8.306, 9.908], [8.278, 6.172, 9.684], [7.257, 10.539, 3.583], [9.304, 9.68, 2.413], [4.266, 2.726, 7.459], [3.722, 7.085, 7.045], [6.271, 4.362, 6.567], [5.624, 6.506, 0.919], [5.413, 9.83, 5.15], [10.234, 10.06, 6.801], [9.195, 7.791, 7.545], [6.193, 0.948, 1.426], [1.78, 1.298, 9.008], [7.446, 5.204, 3.27], [1.499, 8.431, 7.227], [2.223, 0.439, 6.612], [4.137, 4.606, 1.897], [0.06, 2.815, 0.11], [5.997, 1.101, 9.248], [0.938, 1.363, 3.598], [6.293, 7.785, 3.866], [0.312, 3.857, 8.556], [7.428, 9.34, 9.678], [3.358, 2.538, 4.952], [1.763, 3.691, 2.221], [0.661, 6.13, 3.612], [8.938, 4.656, 6.401], [9.195, 7.21, 4.28], [3.276, 3.088, 10.222], [5.865, 1.524, 4.938], [4.844, 6.124, 4.994], [3.729, 7.167, 2.696], [8.316, 7.206, 1.882], [2.708, 4.834, 4.223], [5.879, 5.159, 8.87], [7.123, 10.078, 7.454], [3.347, 0.008, 4.103], [0.649, 6.341, 6.321], [7.464, 2.087, 7.044], [5.197, 3.909, 3.934], [6.841, 9.188, 1.658], [2.87, 6.278, 0.441], [9.305, 4.282, 1.309], [6.621, 7.325, 7.026], [0.2, 6.235, 1.015], [9.532, 8.295, 10.374], [8.498, 9.261, 5.197], [3.024, 5.209, 8.918], [0.635, 2.769, 6.218]], "Ta": [[8.071, 0.273, 1.641], [0.657, 7.795, 10.525], [0.209, 1.055, 10.121], [5.723, 9.925, 8.862], [8.032, 8.555, 3.422], [2.071, 6.603, 7.735], [3.444, 3.217, 3.132]], "Zr": [[5.542, 5.911, 3.051], [1.777, 10.195, 2.781], [9.484, 5.758, 2.721], [6.296, 3.097, 8.4], [5.216, 7.89, 5.868], [2.207, 5.902, 2.324], [7.459, 0.312, 5.694], [4.484, 4.95, 10.38], [7.3, 7.646, 0.178], [5.225, 10.585, 3.046], [2.369, 9.973, 8.374], [3.832, 8.072, 0.677], [4.608, 1.607, 0.152], [10.319, 8.218, 5.861], [0.853, 4.682, 5.199], [9.174, 9.531, 8.576], [10.587, 2.63, 2.223], [7.668, 5.802, 7.698], [2.313, 3.309, 8.389], [9.866, 4.795, 10.093], [4.109, 0.738, 5.829], [9.46, 2.835, 7.342], [4.329, 4.317, 5.855], [0.468, 0.751, 5.498]]}}, "structure_relaxed_by_dft": {"cubic_cell_side_angstrom": 10.64, "positions_angstrom": {"La": [[7.569, 3.378, 4.558]], "O": [[2.404, 4.677, 6.692], [9.067, 0.442, 0.071], [5.715, 3.232, 10.455], [3.914, 1.656, 2.179], [10.016, 3.904, 3.817], [9.736, 1.123, 8.475], [0.564, 9.71, 9.495], [1.59, 8.432, 1.457], [0.791, 9.473, 4.421], [8.296, 3.797, 8.815], [8.683, 1.826, 2.489], [3.802, 9.714, 1.802], [2.484, 8.086, 9.488], [0.539, 6.377, 9.149], [4.388, 9.713, 7.374], [3.927, 10.446, 9.8], [9.187, 1.512, 5.425], [0.962, 0.633, 1.199], [5.297, 8.234, 9.827], [8.236, 6.154, 9.648], [7.251, 10.54, 3.568], [9.273, 9.638, 2.372], [4.27, 2.718, 7.424], [3.704, 7.065, 7.022], [6.29, 4.37, 6.553], [5.59, 6.5, 0.916], [5.445, 9.846, 5.156], [10.217, 10.022, 6.785], [9.142, 7.753, 7.514], [6.155, 0.936, 1.404], [1.798, 1.278, 8.978], [7.416, 5.212, 3.264], [1.483, 8.4, 7.205], [2.239, 0.442, 6.589], [4.118, 4.606, 1.894], [0.068, 2.815, 0.111], [5.945, 1.104, 9.19], [0.948, 1.354, 3.583], [6.243, 7.805, 3.856], [0.316, 3.839, 8.534], [7.398, 9.363, 9.712], [3.348, 2.53, 4.933], [1.736, 3.701, 2.206], [0.642, 6.126, 3.632], [8.969, 4.634, 6.358], [9.134, 7.178, 4.278], [3.251, 3.069, 10.192], [5.873, 1.559, 4.943], [4.844, 6.111, 4.994], [3.716, 7.168, 2.707], [8.277, 7.189, 1.866], [2.688, 4.821, 4.211], [5.85, 5.152, 8.852], [7.137, 10.018, 7.448], [3.359, 10.619, 4.097], [0.635, 6.32, 6.324], [7.448, 2.063, 7.03], [5.175, 3.908, 3.918], [6.782, 9.167, 1.675], [2.846, 6.263, 0.441], [9.257, 4.257, 1.309], [6.577, 7.314, 7.021], [0.182, 6.207, 1.016], [9.49, 8.269, 10.332], [8.5, 9.253, 5.169], [3.004, 5.179, 8.893], [0.669, 2.746, 6.23]], "Ta": [[8.033, 0.279, 1.626], [0.655, 7.777, 10.495], [0.225, 1.049, 10.095], [5.711, 9.878, 8.83], [7.997, 8.538, 3.405], [2.065, 6.564, 7.72], [3.414, 3.217, 3.113]], "Zr": [[5.513, 5.903, 3.047], [1.788, 10.147, 2.767], [9.447, 5.752, 2.712], [6.287, 3.097, 8.385], [5.183, 7.899, 5.859], [2.185, 5.923, 2.335], [7.451, 0.32, 5.692], [4.463, 4.927, 10.352], [7.275, 7.613, 0.161], [5.217, 10.508, 3.027], [2.365, 9.93, 8.331], [3.836, 8.038, 0.657], [4.569, 1.587, 0.149], [10.298, 8.19, 5.825], [0.822, 4.664, 5.205], [9.133, 9.501, 8.544], [10.556, 2.63, 2.222], [7.668, 5.797, 7.647], [2.3, 3.277, 8.345], [9.837, 4.777, 10.072], [4.123, 0.764, 5.809], [9.436, 2.81, 7.318], [4.33, 4.309, 5.832], [0.484, 0.742, 5.486]]}}, "run_times": ["melt and quench on the learned potential PET-MAD-S 1.6 (with VASP's single points, to correct its pressure), 6 runs (98 to 101 atoms): 7,234 to 8,376 s each on 4 vCPUs (AMD EPYC).", "r²SCAN+rVV10 relaxation in VASP, 6 runs (98 to 101 atoms): 321 to 787 s each on 16 vCPUs (AMD EPYC, Intel Xeon).", "r²SCAN response to a field in VASP, 4 runs (98 to 101 atoms): 1,695 to 3,286 s each on 16 vCPUs (AMD EPYC, Intel Xeon).", "r²SCAN+rVV10 force constants in VASP, 4 runs (98 to 101 atoms): 345 to 959 s each on 16 vCPUs (AMD EPYC, Intel Xeon).", "r²SCAN+rVV10 elastic constants in VASP, 6 runs (98 to 101 atoms): 629 to 1,714 s each on 16 vCPUs (AMD EPYC, Intel Xeon).", "HSE06 levels in VASP, 4 runs (98 to 101 atoms): 165 to 301 s each on 16 vCPUs (AMD EPYC, Intel Xeon).", "r²SCAN optical spectrum in VASP, 4 runs (98 to 101 atoms): 589 to 1,275 s each on 16 vCPUs (AMD EPYC)."]}